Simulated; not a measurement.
{"formula": "Pt3Ga7", "space_group": "Im-3m", "property": "Seebeck coefficient against doping and temperature", "of": {"carriers": "electrons"}, "method": {"name": "Boltzmann equation at a constant relaxation time, on HSE06's bands with spin–orbit coupling, as our own script fitted them to its levels and r²SCAN's", "program": "The DFT code and BoltzTraP2 26.3.1", "known_error": "In our tests on five undoped semimetals at 300 K, it had the wrong sign in two, and missed the measured coefficients by 8 to 79 μV/K, while it gave another, Fe₂VAl, a false gap of about 1 eV. In later tests with the DFT code on ScAs and WSi₂, whose bands overlap by over 1 eV, it had the right signs, and missed their small coefficients by up to 7 μV/K. Our only test on a doped crystal whose bands overlap by over 0.1 eV in r²SCAN was Cu₃SbSe₄, which is really a semiconductor, and there it missed measured coefficients by up to 370 μV/K."}, "notes": ["Each mass is that of one parabolic band with as many electrons and the same conductivity or Seebeck coefficient. Those are of the electrons alone, and count the undoped crystal's own among them. The Seebeck mass is null where no such band was found.", "While one sign of carrier conducts, the coefficient depends on how the relaxation time changes with energy, and not on its length. The second set of values has scattering in proportion to the density of states, which in doped crystals missed measurements by more, nearly always falling short, and sometimes had the wrong sign. Among undoped semimetals it had the measured sign in CoSi, NbP, NbAs, TaAs and ScAs, but on r²SCAN's bands not in Fe₂VAl.", "Doping only moves the Fermi level in the static crystal's bands, which is crude at 10²¹ per cm³. Phonon drag and polarons are left out, and whether the crystal can be so doped or so heated isn't calculated."], "caution": "Some of these results are doubtful; see the notes after them.", "values": {"net_doping_per_cm3": [1e+18, 1e+19, 1e+20, 1e+21], "seebeck_coefficient_microvolt_per_K": {"300 K": [-1, -1, -1, 2], "600 K": [-1, -1, -1, 2], "900 K": [-2, -2, -1, 3]}, "seebeck_coefficient_with_scattering_by_density_of_states_microvolt_per_K": {"300 K": [-9, -9, -9, -4], "600 K": [-18, -18, -17, -11], "900 K": [-25, -25, -24, -16]}, "conductivity_over_relaxation_time_1e18_per_ohm_m_s": {"300 K": [510, 510, 510, 510], "600 K": [510, 510, 510, 510], "900 K": [500, 500, 500, 500]}, "undoped_seebeck_coefficient_microvolt_per_K": {"300 K": -1, "600 K": -1, "900 K": -2}, "undoped_seebeck_coefficient_with_scattering_by_density_of_states_microvolt_per_K": {"300 K": -9, "600 K": -18, "900 K": -25}, "undoped_conductivity_over_relaxation_time_1e18_per_ohm_m_s": {"300 K": 510, "600 K": 510, "900 K": 500}, "undoped_carriers_of_each_sign_per_cm3": {"300 K": 2.7e+21, "600 K": 2.7e+21, "900 K": 2.7e+21}, "fermi_level_above_the_conduction_band_bottom_eV": {"300 K": [0.65, 0.65, 0.65, 0.74], "600 K": [0.65, 0.65, 0.66, 0.74], "900 K": [0.66, 0.66, 0.67, 0.75]}, "conductivity_mass_in_electron_masses": {"300 K": [0.24, 0.24, 0.24, 0.27], "600 K": [0.25, 0.25, 0.25, 0.27], "900 K": [0.25, 0.25, 0.26, 0.27]}, "seebeck_mass_in_electron_masses": {"300 K": [0.55, 0.56, 0.61, null], "600 K": [0.52, 0.52, 0.51, 0.36], "900 K": [0.52, 0.52, 0.5, 0.35]}, "highest_power_factor_over_relaxation_time_1e10_W_per_m_K2_s": {"300 K": 0.088, "600 K": 0.084, "900 K": 0.15}, "doping_at_that_power_factor_per_cm3": {"300 K": 2e+20, "600 K": 1e+17, "900 K": 1e+17}, "seebeck_coefficient_at_that_power_factor_microvolt_per_K": {"300 K": -1, "600 K": -1, "900 K": -2}, "overlap_of_these_bands_eV": 1.84}, "structure": {"cell": {"a": 8.797}, "sites": [["Pt", "12e", 0.3412, 0, 0], ["Ga", "12d", 0.25, 0, 0.5], ["Ga", "16f", 0.1642, 0.1642, 0.1642]], "relaxed_in": "r²SCAN", "starting_structure": "a calculated one from the Materials Project"}, "ground_state": {"method": "r²SCAN", "program": "dft", "energy_above_hull_meV_per_atom": 9, "magnetic_order": "none"}, "notes_on_the_results": {"notes": ["The bands are r²SCAN's, corrected by a fit to HSE06's own levels at 46 k-points. Near the edges the fit misses a point that is left out of it by about 5 meV, on average.", "The bands have an overlap of 1.84 eV, against an overlap of 1.56 eV in r²SCAN with spin–orbit coupling. A narrow gap or an overlap can change much with the method, and these results with it.", "Within 0.3 eV of their bottom, the conduction bands have minima at a point near k = (0.72, 0.28, 0.27) (8 valleys), at a point near k = (0.83, 0.17, 0.17) (8 valleys, 0.10 eV higher), at P (2 valleys, 0.13 eV higher) and at a point near k = (0.57, 0.43, 0.43) (8 valleys, 0.14 eV higher). Here k is in the reciprocal axes of the conventional cell. Valleys with a barrier of under 15 meV between them count as one.", "BoltzTraP2 interpolated the bands from 510 k-points that symmetry leaves distinct, and misses further points in and around the overlap by about 5 meV.", "If the real crystal has a gap, even HSE06 may leave it too narrow or closed, since the structure was relaxed without one, which can move the bonds that set it.", "The undoped crystal's own electrons and holes change the coefficient by 10 μV/K or more up to 10²¹ per cm³ at 300 K, up to 10²¹ at 600 K and up to 10²¹ at 900 K, and the second set's often at heavier doping and lower temperature too. Those values, of which some even have their sign reversed, hang on the overlap, and on giving electrons and holes the same relaxation time.", "The undoped values hang on the overlap, and the coefficient above all on the assumption that electrons and holes have the same relaxation time.", "The highest power factor is sought among the dopings of 10¹⁷ to 10²¹ per cm³ that give the coefficient the carriers' own sign, and leave the Fermi level within 0.5 eV of the overlap. At 600 and 900 K it is still rising at one of those limits. At 300, 600 and 900 K its coefficient is under 100 μV/K in size, so the carriers' own conduction of heat would leave a poor thermoelectric."]}, "run_times": {"this_property": ["r²SCAN+SOC single point with band energies, 14 runs (20 atoms, 6×6×6 k-mesh): from 23 s (bands at 4 k-points) to 78 s (bands at 52 k-points) on 16 vCPUs (AMD EPYC), summing to 13 min.", "Gaussian-process model of a hybrid's correction to the bands, 4 runs: 1 to 2 s each on 4 vCPUs (AMD EPYC), summing to 7 s.", "HSE06+SOC single point with band energies, 7 runs (20 atoms, 3×3×3 k-mesh, bands at 6 k-points, light settings): 3.3 to 4.6 min each on 16 vCPUs (AMD EPYC), summing to 27 min.", "BoltzTraP2, band interpolation and Boltzmann transport (20 atoms, 19 bands, 510 irreducible k-points): 8 s on 4 vCPUs (AMD EPYC).", "BoltzTraP2, band interpolation and search for valleys (20 atoms, 19 bands, 510 irreducible k-points): 6 s on 4 vCPUs (AMD EPYC).", "Together these used 11 vCPU-hours."]}}